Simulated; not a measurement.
{"reaction": "GeF4 + NH3 → GeF3(NH2) + HF", "what": "Exchange of F in germanium tetrafluoride with NH3, in the gas", "ligands": {"NH2": "amido"}, "about": "Each species is calculated as one uncharged molecule in vacuum, in its lowest form found, whatever its form in a real solid, liquid or vapour. Molecules are chosen to fill series, and some have never been made.", "series": ["Exchange of F in MF4 with NH3, in the gas", "Exchange of X in GeX4 with NH3, in the gas", "Exchange of F in GeF4 with a co-reactant, in the gas"], "method": {"program": "The DFT code, in Gaussian basis sets, with all electrons and scalar relativity (X2C).", "structures": "Shapes, conformers and spins were searched with the learned potential OrbMol-v2. The lowest few of each spin were then relaxed in PBE0-D3(BJ), which also gave the harmonic vibrations. That used x2c-TZVPPall on C and H, and the energies' basis on other atoms.", "energies": "Single points on those structures, each with a search for lower electronic states, in x2c-TZVPPall (quadruple zeta from K on) with added diffuse functions, and with no counterpoise correction. Open shells are unrestricted, and so is a singlet where that lowers it. Each species has the spin that is lowest in ωB97M-V, which is the main method. ωB97M(2) is a double hybrid.", "CCSD(T)": "On restricted Hartree–Fock orbitals, in x2c-TZVPPall, plus MP2's change on going to x2c-QZVPPall with added diffuse functions. Hf to Hg instead have cc-pwCVTZ-PP and cc-pwCVQZ-PP, with core potentials. The valence is correlated, with any shells just under it, and the rest is frozen. It isn't extrapolated to a complete basis.", "thermal_terms": "An ideal gas at 1 bar, of rigid rotors with PBE0-D3(BJ)'s unscaled harmonic vibrations. The entropy of modes under about 100 cm⁻¹ is damped by Grimme's formula. Only one conformer counts, so entropies and free energies of floppy molecules are rough. All the methods share these terms, and the spin–orbit shift.", "charges_and_bond_orders": "Intrinsic charges and spin populations come from the DFT code's own form of intrinsic atomic orbitals, and bond orders are Wiberg–Mayer indices in similar orbitals.", "spin_orbit_coupling": "Only degenerate radicals' first-order lowering is counted, from their PBE0 orbitals, or for a free atom from the DFT code's built-in PBE atom."}, "check_against_measurements": "This reaction counts as unchecked, as the check had too few cases like it. On 30 measured exchange enthalpies (nearly all the mean, per ligand, of replacing all of a centre's halides, methyls or hydrides with HF or water), ωB97M-V is off by a mean of 5 kJ/mol (11%), and passes the marks that were set beforehand.", "check_of_the_search": "Of 139 random reactions that were searched again, with 2.5 times the effort and other random starts, 0 of 263 species and 2 of 32 saddles came out over 4 kJ/mol lower. The largest fall in a barrier was 41 kJ/mol (13%). The reaction enthalpies moved by a mean of 0.1 kJ/mol (0.04%). That leaves out 1 whose repeat hadn't ended.", "products_less_reactants": {"enthalpy_at_298_K_kJ_per_mol": {"ωB97M-V": 18.4, "PBE0-D3(BJ)": 15.9, "r²SCAN-D4": 24.7, "ωB97M(2)": 19.9, "CCSD(T)": 15.2}, "agreement": "The 5 values agree on its sign. They span 10 kJ/mol, or 52% of ωB97M-V's.", "its_parts_kJ_per_mol": {"ωB97M-V electronic energy": 21.4, "spin–orbit shift": 0.0, "PBE0-D3(BJ) zero-point energy": -4.5, "heating to 298 K": 1.5}, "PBE0-D3(BJ)_entropy_at_298_K_J_per_mol_K": 19, "ωB97M-V_Gibbs_energy_at_1_bar_kJ_per_mol": {"298 K": 13, "500 K": 9, "700 K": 5}, "D3(BJ)_dispersion's_part_of_PBE0's_value_kJ_per_mol": -2.4}, "barrier": {"path": "One step, in the reactant's spin, in which one molecule of the co-reactant binds to the centre, and passes a hydrogen to the leaving ligand's donor atom. No other mechanism was searched, and one may be faster. Any complex of the two reactants isn't calculated here. Where a Lewis acid meets a base such as NH3 or H2O, the barrier from their complex can be higher by 100 kJ/mol or more.", "search": "It's the lowest found in 16 tries with the learned potential OrbMol-v2, refined in PBE0-D3(BJ). It was followed downhill to both sides in PBE0-D3(BJ) too.", "check_against_measurements": "This kind of step is unchecked, as the check had no such case. A check on 9 measured activation energies (of β-hydride elimination from alkyls of B, Al and Ga, and of the decay of SiH4, Si2H6 and GeH4) missed its marks, as only 5 gave a saddle in PBE0. With ωB97M-V added for such saddles, 9 of the same cases give one, and ωB97M-V is off by a mean of 10 kJ/mol (6.3%), and most on Si2H6, whose saddle lies under its products. Its changes between like molecules are 83% off, and too few are clear for a verdict.", "from_the_separate_reactants_to_the_saddle_without_tunnelling": {"enthalpy_at_298_K_kJ_per_mol": {"ωB97M-V": 35.9, "PBE0-D3(BJ)": 28.8, "r²SCAN-D4": 25.1, "ωB97M(2)": 41.8, "CCSD(T)": 43.8}, "agreement": "The 5 values agree on its sign. They span 19 kJ/mol, or 52% of ωB97M-V's.", "its_parts_kJ_per_mol": {"ωB97M-V electronic energy": 41.6, "spin–orbit shift": 0.0, "PBE0-D3(BJ) zero-point energy": -0.3, "heating to 298 K": -5.4}, "PBE0-D3(BJ)_entropy_at_298_K_J_per_mol_K": -139, "ωB97M-V_Gibbs_energy_at_1_bar_kJ_per_mol": {"298 K": 77, "500 K": 106, "700 K": 134}, "D3(BJ)_dispersion's_part_of_PBE0's_value_kJ_per_mol": -6.5}, "saddle_in_PBE0-D3(BJ)": {"imaginary_wavenumber_cm⁻¹": 761, "breaking": [{"bond": "N–H", "length_Å": 1.281, "order": 0.44}, {"bond": "Ge–F", "length_Å": 2.118, "order": 0.25}], "forming": [{"bond": "F–H", "length_Å": 1.144, "order": 0.37}, {"bond": "Ge–N", "length_Å": 1.891, "order": 0.68}], "moving_hydrogen's_intrinsic_charge_e": 0.41, "centre's_intrinsic_charge_e": 1.89, "atoms_Å": "Ge 0.000 0.000 0.000; F 1.656 -0.424 0.227; F -0.030 1.487 0.813; F -0.742 -1.342 0.724; F -1.937 0.509 -0.690; N -0.063 0.076 -1.888; H -1.279 0.373 -1.616; H 0.542 0.787 -2.281; H 0.140 -0.812 -2.332"}}, "rates": {"method": "Transition-state theory for this one path, with no tunnelling or recrossing, for a free precursor molecule in 100 Pa of the co-reactant. It's capped where the step or its reverse would outrun the collisions of hard spheres 5 Å across. Where the two bind by over about 90 kJ/mol, most of the precursor can be held as their complex, and reacts more slowly than this. It's the forward rate alone, in the high-pressure limit, so a small molecule at a reactor's pressure can be far slower, and a surface far faster. The rates aren't checked against measurements, and an error of 10 kJ/mol changes one 8-fold at 300 °C. The methods share their entropies, whose error can be tenfold too, and isn't in the spread.", "200 °C": {"log10_of_the_rate_per_s": {"ωB97M-V": -1.3, "PBE0-D3(BJ)": -0.5, "r²SCAN-D4": -0.1, "ωB97M(2)": -1.9, "CCSD(T)": -2.2}, "spread_across_methods_in_powers_of_ten": 2.1, "in_ωB97M-V": {"set_by": "the saddle", "ΔH_kJ_per_mol": 36, "log10_of_the_prefactor_of_exp(−ΔH/RT)_per_s": 2.7}}, "300 °C": {"log10_of_the_rate_per_s": {"ωB97M-V": -0.5, "PBE0-D3(BJ)": 0.1, "r²SCAN-D4": 0.5, "ωB97M(2)": -1.1, "CCSD(T)": -1.2}, "spread_across_methods_in_powers_of_ten": 1.7, "in_ωB97M-V": {"set_by": "the saddle", "ΔH_kJ_per_mol": 37, "log10_of_the_prefactor_of_exp(−ΔH/RT)_per_s": 2.8}}, "400 °C": {"log10_of_the_rate_per_s": {"ωB97M-V": 0.0, "PBE0-D3(BJ)": 0.6, "r²SCAN-D4": 0.9, "ωB97M(2)": -0.4, "CCSD(T)": -0.6}, "spread_across_methods_in_powers_of_ten": 1.4, "in_ωB97M-V": {"set_by": "the saddle", "ΔH_kJ_per_mol": 37, "log10_of_the_prefactor_of_exp(−ΔH/RT)_per_s": 2.9}}}, "species": [{"species": "GeF4", "name": "germanium tetrafluoride", "formula": "F4Ge", "spin": "singlet", "starts_relaxed": {"by the learned potential": 16, "by DFT, until clearly higher": 3}, "in_PBE0-D3(BJ)": {"bonds_to_the_centre": [{"ligand": "F", "count": 4, "distances_Å": {"Ge–F": 1.686}, "bond_order": 0.72, "relaxed_force_constant_N_per_m": 540, "ligand's_intrinsic_charge_e": -0.51}], "angles_degrees": {"F–Ge–F": [109]}, "centre's_charge_e": {"intrinsic": 2.05, "Bader": 2.73}, "dipole_moment_D": 0.0, "highest_filled_level_eV": -12.75, "orbital_gap_eV": 10.66, "zero_point_energy_kJ_per_mol": 25.7, "entropy_at_298_K_J_per_mol_K": 303, "strongest_harmonic_infrared_bands_[cm⁻¹,km/mol]": [[265, 124], [795, 334]], "atoms_Å": "Ge 0.000 0.000 0.000; F 1.228 -0.919 -0.701; F 0.504 1.603 0.133; F -0.352 -0.608 1.533; F -1.380 -0.076 -0.965"}}, {"species": "NH3", "name": "ammonia", "formula": "H3N", "smiles": "N", "spin": "singlet"}, {"species": "GeF3(NH2)", "name": "aminotrifluorogermane", "formula": "H2F3GeN", "spin": "singlet", "starts_relaxed": {"by the learned potential": 24, "by DFT, until clearly higher": 3}, "in_PBE0-D3(BJ)": {"bonds_to_the_centre": [{"ligand": "F", "count": 3, "distances_Å": {"Ge–F": 1.699}, "bond_order": 0.69, "relaxed_force_constant_N_per_m": 502, "ligand's_intrinsic_charge_e": -0.53}, {"ligand": "NH2", "count": 1, "distances_Å": {"Ge–N": 1.78}, "bond_order": 0.95, "relaxed_force_constant_N_per_m": 379, "ligand's_intrinsic_charge_e": -0.28}], "angles_degrees": {"F–Ge–F": [105, 109], "F–Ge–N": [110, 117]}, "centre's_charge_e": {"intrinsic": 1.87, "Bader": 2.58}, "dipole_moment_D": 3.32, "highest_filled_level_eV": -9.18, "orbital_gap_eV": 7.93, "zero_point_energy_kJ_per_mol": 87.1, "entropy_at_298_K_J_per_mol_K": 341, "strongest_harmonic_infrared_bands_[cm⁻¹,km/mol]": [[525, 149], [747, 112], [764, 101], [781, 81], [3677, 51]], "atoms_Å": "Ge 0.000 0.000 0.000; F -0.593 -1.090 -1.161; F 0.169 1.530 -0.720; F -1.266 0.176 1.132; N 1.573 -0.561 0.616; H 2.028 0.079 1.252; H 1.565 -1.493 1.004"}}, {"species": "HF", "name": "hydrogen fluoride", "formula": "HF", "smiles": "F", "spin": "singlet"}], "run_times": ["search over shapes, conformers and spins, with the learned potential OrbMol-v2, 4 runs (2 to 7 atoms): 10 to 26 s each on 4 vCPUs (AMD EPYC).", "PBE0-D3(BJ) relaxations and vibrations, in the DFT code, 4 runs (2 to 7 atoms): 4 to 298 s each on 4 vCPUs (AMD EPYC).", "single points in four functionals, with PBE0's charges and bond orders, in the DFT code, 5 runs (2 to 9 atoms): 9 to 84 s each on 4 vCPUs (AMD EPYC).", "CCSD(T) in a triple-zeta basis, and MP2 in a quadruple-zeta one, in the DFT code, 2 runs (5 to 7 atoms): 12 to 34 s each on 8 vCPUs (AMD EPYC).", "CCSD(T) in a triple-zeta basis, and MP2 in a quadruple-zeta one, in the DFT code, 2 runs (2 to 4 atoms): 3 s each on 4 vCPUs (AMD EPYC).", "search for the saddle point, with the learned potential OrbMol-v2 (9 atoms): 94 s on 4 vCPUs (AMD EPYC).", "PBE0-D3(BJ) saddle search and vibrations, in the DFT code (9 atoms): 268 s on 4 vCPUs (AMD EPYC).", "CCSD(T) in a triple-zeta basis, and MP2 in a quadruple-zeta one, in the DFT code (9 atoms): 40 s on 16 vCPUs (AMD EPYC)."]}